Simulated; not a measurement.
{"formula": "NaY(PO4)F", "space_group": "C2/m", "property": "surface energy and band edges", "of": {"face": "(2 0 -1)", "termination": "half a plane of Na, with YO at 0.76 Å beneath it as cut"}, "method": {"name": "r²SCAN on a slab", "program": "dft"}, "notes": ["The cut leaves half of one plane on each side, and a face that ends in a whole plane can have very different values.", "The cut breaks 17.0 Na–O (2.49 to 3.07 Å), 12.8 Y–O (2.30 to 2.45 Å) and 4.3 Na–F (2.42 Å) bonds per nm², for the two new faces together.", "The slab is bare and stoichiometric. A learned potential (PET-OMat) chose its cut and starting positions, from which r²SCAN relaxed it.", "The remaining notes are on the crystal's structure and ground state.", "The gap in r²SCAN is typically 20 to 30% too narrow, by our tests."], "caution": "Some of these results are doubtful; see the notes after them.", "structure": {"cell": {"a": 8.916, "b": 6.936, "c": 6.472, "beta": 105.99}, "sites": [["Na", "4g", 0, 0.205, 0], ["Y", "4i", 0.2172, 0, 0.6175], ["P", "4i", 0.346, 0, 0.2233], ["O", "4i", 0.2411, 0, 0.992], ["O", "4i", 0.4821, 0, 0.7744], ["O", "8j", 0.1938, 0.3243, 0.6544], ["F", "4i", 0.0192, 0, 0.3096]], "relaxed_in": "r²SCAN", "starting_structure": "a calculated one from the Materials Project", "slab": {"atoms": 48, "thickness_A": 12.3, "surface_cell": {"a": 6.94, "b": 7.61, "gamma": 117.1}}}, "values": {"surface_energy_J_per_m2": null, "ionisation_energy_eV": null, "electron_affinity_eV": null}, "ground_state": {"method": "r²SCAN", "program": "dft", "energy_above_hull_meV_per_atom": 2, "magnetic_order": "none"}, "notes_on_the_results": {"notes": ["More than 3.5 Å below the face, neighbouring atoms move 0.5 Å against each other as the slab relaxes, so it may no longer be a piece of this crystal. So its figures are unreliable, and none is given as a value."], "on_the_method": {"known_error": "None applies, since it gives no value."}}, "run_times": {"this_property": ["The learned potential PET-OMat, first guess at the structure, which DFT may not use (16 atoms): 14 s on 4 vCPUs (AMD EPYC).", "The learned potential PET-OMat, screening and relaxations of candidate slabs, 3 runs (at most 128 atoms): from 97 s (1 face) to 21 min (13 faces) on 16 vCPUs (AMD EPYC), summing to 25 min.", "r²SCAN relaxation in a fixed cell, 5 runs (9 k-points, cell with vacuum): from 15 s (32 atoms, 5 steps) to 26 s (48 atoms, 6 steps) on 16 vCPUs (AMD EPYC), summing to 99 s.", "r²SCAN single point, 5 runs (cell with vacuum): from 13 s (32 atoms, 16 k-points) to 27 s (48 atoms, 16 k-points) on 16 vCPUs (AMD EPYC), summing to 86 s.", "r²SCAN single point, 5 runs: from 10 s (16 atoms, 54 k-points) to 31 s (32 atoms, 9 k-points, cell with vacuum) on 4 vCPUs (AMD EPYC), summing to 90 s.", "r²SCAN single point with band energies, 2 runs (48 atoms, 16 k-points, cell with vacuum): 43 s (bands at 29 k-points) and 45 s (bands at 38 k-points) on 16 vCPUs (AMD EPYC).", "r²SCAN single point with band energies, 2 runs (16 atoms, bands at 1 k-point): 9 s (30 k-points) and 9 s (45 k-points) on 4 vCPUs (AMD EPYC).", "HSE06 single point with band energies (16 atoms, 30 k-points, bands at 2 k-points): 12 s on 16 vCPUs (AMD EPYC).", "HSE06 single point, 2 runs (32 atoms, cell with vacuum): 28 s (6 k-points) and 35 s (9 k-points) on 16 vCPUs (AMD EPYC).", "Together these used 8.4 vCPU-hours.", "These runs were for 3 cuts of its faces together."]}}